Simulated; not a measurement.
{"formula": "Mg3InGa8", "space_group": "P3m1", "property": "plasma frequency and Fermi velocity", "method": {"name": "r²SCAN", "program": "The DFT code and BoltzTraP2 26.3.1", "known_error": "In our tests on 28 metals, its plasma frequencies missed the measured ones by 13% in the median and were mostly too high, most of all in the magnets Fe and FeSn, at 1.7 and 2.6 times the measured."}, "notes": ["BoltzTraP2 interpolated the bands from 2159 irreducible k-points. The sums over the Fermi surface are at 300 K, without spin–orbit coupling. The plasma frequency is Drude's, unscreened. All electrons are taken to have one mean free path λ, which isn't calculated. Correlations that make electrons heavier are left out."], "structure": {"cell": {"a": 5.726, "c": 8.068}, "sites": [["Mg", "1a", 0, 0, 0], ["Mg", "1a", 0, 0, 0.372], ["Mg", "1b", "1/3", "2/3", 0.5016], ["In", "1b", "1/3", "2/3", 0.8685], ["Ga", "1c", "2/3", "1/3", 0.4423], ["Ga", "1c", "2/3", "1/3", 0.9357], ["Ga", "3d", 0.4924, 0.5076, 0.1903], ["Ga", "3d", 0.8442, 0.1558, 0.6857]], "relaxed_in": "r²SCAN", "starting_structure": "a calculated one from the Alexandria database"}, "values": {"plasma_frequency_eV": 6.87, "rms_fermi_velocity_1e5_m_per_s": 9.76, "resistivity_times_mean_free_path_1e-16_ohm_m2": 10.7, "lowest_plasma_frequency_eV": 4.76, "highest_plasma_frequency_eV": 7.71, "resistivity_times_mean_free_path_along_best_axis_1e-16_ohm_m2": 8.75, "resistivity_times_mean_free_path_along_worst_axis_1e-16_ohm_m2": 19.1}, "ground_state": {"method": "r²SCAN", "program": "dft", "energy_above_hull_meV_per_atom": 125, "magnetic_order": "none"}, "notes_on_the_results": {"notes": ["The plasma frequency is 7.71 eV in the ab plane and 4.76 along c, with a root mean square of 6.87. On their own k-mesh, these sums have 0.36 states per eV and atom at the Fermi level.", "The resistivity times λ is 8.75 × 10⁻¹⁶ Ω m² in the ab plane and 19.1 along c, with a harmonic mean of 10.7."]}, "run_times": {"this_property": ["r²SCAN single point with band energies, 10 runs (12 atoms, 240 k-points): from 8 s (bands at 50 k-points) to 99 s (bands at 1,080 k-points) on 16 vCPUs, summing to 8.6 min.", "BoltzTraP2, band interpolation and Boltzmann transport, 5 runs (12 atoms, 9 bands): from 12 s (101 irreducible k-points) to 62 s (2,159 irreducible k-points) on 4 vCPUs (AMD EPYC), summing to 2.2 min.", "Together these used 2.4 vCPU-hours."]}}